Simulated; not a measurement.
{"title": "The residual resistivity of TiSi2 (C54) with Ag on sites of Ti, 2.9 for each 100 of all its sites, which is 9% of its Ti sites", "composition, at.%": {"Ti": 30.5, "Si": 66.7, "Ag": 2.9}, "the perfect crystal": "TiSi2 (C54), Fddd (70)", "series": ["The residual resistivity of TiSi2 (C54) with Ag on sites of Ti", "The residual resistivity of TiSi2 (C54) with defects, about 3 for each 100 of all the crystal's sites", "The residual resistivity of silicides with Ag on sites of the other element, about 3 for each 100 of all the crystal's sites"], "method": "The Kubo–Greenwood formula, summed by our own script on the levels and velocities of plane-wave PAW DFT in VASP 6.6.1, in r²SCAN, PBEsol and LDA, all on structures that PBEsol relaxed at 400 eV on 2×2×2 k-points. Each method has one self-consistent run on each cell, on 8 other inequivalent k-points, at 400 eV, with a Gaussian smearing of 0.1 eV and the PBE PAW datasets Si, Ti_pv and Ag. The runs have no spin, and no moments were tried. A periodic cell conducts perfectly by itself, so each one's conductivity, as a mean over directions, was summed with an added scattering rate η of 0.1 to 0.5 eV (a Lorentzian's half width), and fitted to 1/(ρ + aη) + cη. The result is the cells' mean ρ, and the extrapolation is our own. The atoms are at rest, so it leaves out phonons, as well as grain boundaries, surfaces, spin–orbit coupling and localisation beyond the cell.", "structures found by": "Three supercells of different shapes each had 70 Ti and 140 Si sites. In each, 6 random Ti atoms were replaced by Ag. Each cell was shaken and relaxed on the learned potential PET-MAD, and PBEsol then relaxed its atoms and its cell. The disorder is frozen in, and wasn't annealed. We didn't calculate whether the crystal would hold so much, or would hold it in this form, so a real film may instead have other defects, clusters or a second phase.", "our tests": "We compared about 680 of our results with about 3 defects for each 100 sites, in PBEsol, with the dilute limit by another method and program, which they needn't match exactly. In hosts with ample carriers, about 530 defects with no spin gave a median of 0.99 times that limit, with four fifths between 0.78 and 1.22 times, and all between 0.3 and 2.5. Another 70 weak scatterers, whose limit is under 5 µΩ·cm, gave 0.8 to 2.3 times, and 34 that were run with spin 0.2 to 1.9. In semimetals and other hosts with few carriers, 46 gave 0.1 to 3.3 times. That leaves out the cases that we call unresolved and ten whose guests lay in another place, and no larger amount was compared. The functionals share these errors, so their spread is no bound on them.", "lab check": "This method narrowly passed its lab check on crystals. r²SCAN (or PBEsol, for three with moments) was off by a factor of 1.32 on average, where our limit for passing is 1.35, against the measured residual resistivities of 21 crystals with 2 to 26% of vacancies or solutes. It gave 0.6 to 1.3 times the measured value, but 3.5 times for one nitride whose perfect crystal is unstable. It put in the right order all ten pairs that differ only in amount, and whose measured values differ by over 20%. None had interstitials or exchanged atoms, and none was of NiAl, TiN, Ru, Mo, Rh or Ir.", "results": {"r²SCAN": {"the residual resistivity, in µΩ·cm": 118, "the same from each cell alone, µΩ·cm": [118, 122, 113], "the same from η of 0.2 to 0.6 eV, µΩ·cm": 122, "the same for the perfect crystal, which should give zero, µΩ·cm": 1.1, "states at the Fermi level, per eV and atom": 0.31, "the perfect crystal's states there": 0.36}, "PBEsol": {"the residual resistivity, in µΩ·cm": 120, "the same from each cell alone, µΩ·cm": [121, 124, 116], "the same from η of 0.2 to 0.6 eV, µΩ·cm": 125, "the same for the perfect crystal, which should give zero, µΩ·cm": 1.4, "states at the Fermi level, per eV and atom": 0.34, "the perfect crystal's states there": 0.39}, "LDA": {"the residual resistivity, in µΩ·cm": 122, "the same from each cell alone, µΩ·cm": [123, 125, 117], "the same from η of 0.2 to 0.6 eV, µΩ·cm": 126, "the same for the perfect crystal, which should give zero, µΩ·cm": 1.4, "states at the Fermi level, per eV and atom": 0.34, "the perfect crystal's states there": 0.4}}, "the methods' range, as % of their mean": 3, "the resistivity over the number of defects for each 100 of all the sites, µΩ·cm": {"r²SCAN": 41, "PBEsol": 42, "LDA": 43}, "each element's rough share of the states at the Fermi level within the atoms' spheres, in r²SCAN, %": {"Ti": 77, "Si": 20, "Ag": 3}, "the relaxed cells, in PBEsol": {"density, g/cm³": 4.34, "the perfect crystal's density, g/cm³": 4.18, "swelling over the perfect crystal with as many sites, % by volume (unsure by 0.5 points or more)": 1.0, "the largest principal strain of any cell against the perfect crystal, at equal volumes, % (unsure by up to 2 points)": 0.5, "rms move of the atoms from their sites, Å": 0.07, "shortest and typical distance from an atom of the first element to the nearest of the second, Å": {"Ag–Ag": [3.19, 4.57], "Ag–Ti": [3.07, 3.15], "Ag–Si": [2.55, 2.6], "Ti–Ti": [3.12, 3.17], "Ti–Si": [2.47, 2.53], "Si–Si": [2.42, 2.49]}}, "the first cell": {"vectors, Å": [[-4.751, -12.312, 4.285], [4.75, 4.102, 12.848], [-11.876, 8.207, 4.283]], "atoms, Å": [["Si", -15.46, -3.31, 10.78], ["Si", -3.57, -8.93, 6.44], ["Si", -14.24, -2.8, 12.88], ["Si", -2.37, -5.4, 8.52], ["Si", -3.45, -3.48, 6.47], ["Si", -3.48, -0.67, 6.42], ["Si", -2.38, -2.77, 8.6], ["Si", -2.38, 2.76, 8.55], ["Si", -1.19, 0.72, 6.43], ["Si", -1.21, 3.37, 6.42], ["Si", -0.01, 1.34, 8.56], ["Si", -4.75, -5.47, 12.87], ["Si", -3.66, -7.59, 10.68], ["Si", -3.66, -4.73, 10.75], ["Si", -2.42, -6.95, 12.94], ["Si", -2.36, -1.34, 12.86], ["Si", -1.19, -3.26, 10.72], ["Si", -1.2, -0.69, 10.71], ["Si", 0.01, -2.8, 12.84], ["Si", -0.03, 2.84, 12.78], ["Si", 1.18, 0.74, 10.68], ["Si", 1.19, 3.39, 10.7], ["Si", 2.4, 1.24, 12.77], ["Si", -2.39, -5.43, 17.15], ["Si", -1.18, -7.5, 15.01], ["Si", -1.19, -4.83, 15.02], ["Si", -4.85, -10.88, 4.27], ["Si", -4.76, -5.38, 4.28], ["Si", 1.19, -3.4, 14.99], ["Si", 1.18, -0.86, 14.98], ["Si", -2.37, -6.85, 4.28], ["Si", -2.36, -1.31, 4.32], ["Si", -12.96, 4.74, 6.46], ["Si", -1.07, -0.61, 2.12], ["Si", -11.87, 5.47, 8.59], ["Si", -4.74, -9.56, 8.58], ["Si", -5.94, 0.88, 6.42], ["Si", -5.93, 3.42, 6.42], ["Si", -4.75, 1.31, 8.55], ["Si", -9.5, -5.47, 12.86], ["Si", -3.56, 4.81, 6.43], ["Si", -8.31, -4.82, 10.72], ["Si", -2.37, 5.43, 8.56], ["Si", -7.03, -1.42, 12.84], ["Si", -5.94, -3.37, 10.74], ["Si", -5.97, -0.71, 10.71], ["Si", -4.73, -2.79, 12.88], ["Si", -4.74, 2.79, 12.82], ["Si", -3.57, 0.71, 10.7], ["Si", -3.56, 3.39, 10.69], ["Si", -2.38, 1.36, 12.81], ["Si", -2.38, 6.87, 12.85], ["Si", -1.17, 4.82, 10.7], ["Si", -5.94, -4.82, 15.01], ["Si", -0.01, 5.43, 12.86], ["Si", -4.73, -1.32, 17.14], ["Si", -3.56, -3.4, 15.0], ["Si", -3.57, -0.72, 14.99], ["Si", -2.36, -2.77, 17.13], ["Si", -7.15, -1.33, 4.22], ["Si", -1.3, 0.64, 14.93], ["Si", -1.28, 3.44, 14.98], ["Si", -4.75, -2.77, 4.28], ["Si", -4.75, 2.76, 4.28], ["Si", -3.57, 0.83, 2.14], ["Si", -8.32, -8.91, 6.43], ["Si", -2.38, 1.3, 4.28], ["Si", -7.14, -5.44, 8.57], ["Si", -5.94, -7.52, 6.42], ["Si", -5.93, -4.97, 6.42], ["Si", -4.74, -6.87, 8.56], ["Si", -4.72, -1.26, 8.63], ["Si", -8.31, 4.86, 6.42], ["Si", -8.29, 7.45, 6.51], ["Si", -7.13, 5.45, 8.57], ["Si", -11.95, -1.38, 12.89], ["Si", -10.68, -3.37, 10.77], ["Si", -10.73, -0.76, 10.68], ["Si", -9.48, -2.92, 12.88], ["Si", -9.51, 2.9, 12.81], ["Si", -8.28, 0.81, 10.61], ["Si", -8.3, 3.38, 10.69], ["Si", -7.01, 1.43, 12.86], ["Si", -7.12, 6.87, 12.85], ["Si", -5.93, 4.81, 10.7], ["Si", -5.92, 7.48, 10.73], ["Si", -4.76, 5.46, 12.84], ["Si", -9.51, -1.31, 17.14], ["Si", -8.3, -3.38, 15.0], ["Si", -8.32, -0.77, 15.04], ["Si", -7.13, -2.76, 17.14], ["Si", -7.16, 2.81, 17.03], ["Si", -5.96, 0.69, 14.96], ["Si", -5.93, 3.38, 14.94], ["Si", -4.73, 1.29, 17.03], ["Si", -9.51, 2.75, 4.26], ["Si", -3.57, 4.82, 14.97], ["Si", -3.57, 7.48, 14.98], ["Si", -7.14, 1.31, 4.27], ["Si", -11.8, -5.46, 8.56], ["Si", -10.7, -7.52, 6.43], ["Si", -10.68, -4.96, 6.42], ["Si", -9.5, -6.88, 8.58], ["Si", -9.47, -1.27, 8.62], ["Si", -8.33, -3.56, 6.43], ["Si", -8.31, -0.54, 6.39], ["Si", -7.16, -2.83, 8.66], ["Si", -7.12, 2.77, 8.55], ["Si", -13.04, 0.71, 10.7], ["Si", -1.16, -4.84, 6.4], ["Si", -11.95, 1.38, 12.84], ["Si", 0.0, -1.33, 8.57], ["Si", -10.69, 4.8, 10.71], ["Si", -10.7, 7.49, 10.72], ["Si", -9.52, 5.46, 12.85], ["Si", 2.37, 2.78, 8.56], ["Si", -8.31, 8.9, 10.73], ["Si", -13.08, -0.84, 15.01], ["Si", -7.13, 9.54, 12.85], ["Si", 0.02, -5.39, 12.92], ["Si", -10.64, 0.66, 14.96], ["Si", -10.62, 3.43, 14.95], ["Si", -9.55, 1.34, 17.07], ["Si", -9.5, 6.89, 17.13], ["Si", -8.32, 4.83, 14.98], ["Si", -8.31, 7.49, 14.99], ["Si", -7.14, 5.4, 17.12], ["Si", -7.23, 10.87, 17.16], ["Si", -5.95, 8.94, 15.0], ["Si", -10.71, -0.77, 19.24], ["Si", -9.51, 5.3, 4.29], ["Si", -14.25, -1.2, 8.59], ["Si", -8.47, 0.65, 19.16], ["Si", -13.15, -0.71, 6.44], ["Si", -11.72, -2.67, 8.67], ["Si", -11.87, 2.77, 8.55], ["Si", -10.68, 0.87, 6.39], ["Si", -10.67, 3.4, 6.42], ["Si", -9.49, 1.31, 8.51], ["Si", -9.51, 6.87, 8.59], ["Ti", -2.36, -8.23, 8.56], ["Ti", -1.18, 2.05, 10.68], ["Ti", -2.39, 0.0, 8.57], ["Ti", -3.56, -6.15, 15.02], ["Ti", 0.01, 4.1, 8.55], ["Ti", -1.18, -2.07, 14.99], ["Ti", -2.37, -4.09, 12.87], ["Ti", 0.02, -0.01, 12.84], ["Ti", -5.93, -10.26, 6.44], ["Ti", 2.37, 4.11, 12.85], ["Ti", -3.56, -6.15, 6.41], ["Ti", -4.74, -8.2, 4.3], ["Ti", -1.2, -2.07, 6.45], ["Ti", -2.39, -4.1, 4.28], ["Ti", 1.18, 2.03, 6.44], ["Ti", -0.01, -0.02, 4.3], ["Ti", -3.55, 6.14, 10.71], ["Ti", -4.75, 4.11, 8.56], ["Ti", -5.96, -2.03, 15.01], ["Ti", -7.12, -4.13, 12.87], ["Ti", -3.56, 2.06, 14.95], ["Ti", -4.74, -0.01, 12.84], ["Ti", -1.2, 6.15, 15.0], ["Ti", -2.37, 4.1, 12.83], ["Ti", -8.31, -6.2, 6.43], ["Ti", -4.75, -4.1, 17.14], ["Ti", -7.12, -4.08, 4.28], ["Ti", -3.56, 2.05, 6.41], ["Ti", -4.75, -0.01, 4.28], ["Ti", -5.94, -6.15, 10.7], ["Ti", -7.13, -8.22, 8.57], ["Ti", -3.57, -2.04, 10.73], ["Ti", -4.74, -4.14, 8.59], ["Ti", -10.69, -2.09, 15.0], ["Ti", -11.87, -4.12, 12.89], ["Ti", -8.33, 2.06, 14.94], ["Ti", -5.95, 6.13, 14.98], ["Ti", -7.13, 4.13, 12.83], ["Ti", -8.32, -2.06, 19.29], ["Ti", -4.75, 8.24, 12.86], ["Ti", -7.11, -0.02, 17.13], ["Ti", -8.31, 2.1, 6.4], ["Ti", -4.76, 4.09, 17.11], ["Ti", -5.95, 6.18, 6.42], ["Ti", -7.14, 4.09, 4.28], ["Ti", -8.32, -2.07, 10.74], ["Ti", -9.5, -4.09, 8.58], ["Ti", -5.95, 2.04, 10.69], ["Ti", -7.14, -0.01, 8.53], ["Ti", 1.19, -2.01, 10.72], ["Ti", -0.01, -4.08, 8.57], ["Ti", -8.29, 10.3, 14.98], ["Ti", -9.51, 8.19, 12.85], ["Ti", -10.68, 2.05, 19.3], ["Ti", -11.89, -0.02, 17.13], ["Ti", -13.06, 2.05, 6.41], ["Ti", -9.51, 4.04, 17.12], ["Ti", -10.68, 6.15, 6.44], ["Ti", -7.14, 8.2, 17.13], ["Ti", -13.05, -2.02, 10.75], ["Ti", -10.68, 2.05, 10.67], ["Ti", -11.86, 0.03, 8.53], ["Ti", -8.31, 6.16, 10.72], ["Ti", -9.5, 4.11, 8.56], ["Ag", -1.28, -6.12, 10.81], ["Ag", -3.54, -2.06, 2.08], ["Ag", -5.94, -2.07, 6.5], ["Ag", -9.38, -0.02, 12.76], ["Ag", -10.72, -2.07, 6.36], ["Ag", -14.23, -4.07, 8.63]]}, "run_times": ["relaxations with the learned potential PET-MAD, and not DFT, 4 runs (210 atoms): 32 to 76 s each on 4 vCPUs (AMD EPYC, Intel Xeon).", "PBEsol relaxation, in VASP, 4 runs (210 atoms): 601 to 2,629 s each on 32 vCPUs (AMD EPYC, Intel Xeon).", "r²SCAN single point with optical matrix elements, in VASP, 6 runs (210 atoms): 2,228 to 3,636 s each on 32 vCPUs (AMD EPYC, Intel Xeon).", "PBEsol single point with optical matrix elements, in VASP, 6 runs (210 atoms): 1,251 to 2,430 s each on 32 vCPUs (AMD EPYC, Intel Xeon).", "LDA single point with optical matrix elements, in VASP, 6 runs (210 atoms): 875 to 3,491 s each on 32 vCPUs (AMD EPYC, Intel Xeon)."]}